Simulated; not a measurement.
{"formula": "RbKNa2O2", "space_group": "P-3m1", "property": "refractive index and optical absorption", "method": {"name": "r²SCAN by independent particles, moved to HSE06's gap, without excitons, local fields, phonons or spin–orbit coupling", "program": "dft", "known_error": "In our tests on 54 crystals with direct gaps over 1.2 eV, it missed the refractive index measured below the gap by 3% on average, while Abbe numbers were about a quarter too high, and absorption near the edge was often only half the measured."}, "notes": ["The onsets share the error of HSE06's gap. In our tests on 150 semiconductors to which it gave 1 to 4 eV, HSE06 missed the measured gap by 0.3 eV on average, and was up to about 1 eV too narrow in ionic ones.", "The remaining notes are on the crystal's structure and ground state.", "The gap in r²SCAN is typically 20 to 30% too narrow, by our tests."], "values": {"refractive_index_at_long_wavelengths": 1.71, "electronic_permittivity": 2.91, "refractive_index_at_589_nm": 1.76, "refractive_index_at_589_nm_by_polarisation": {"across c": 1.71, "along c": 1.85}, "birefringence_at_long_wavelengths": 0.118, "birefringence_at_589_nm": 0.146, "abbe_number": 17, "onset_of_direct_absorption_at_1_per_μm_eV": 3.28, "onset_above_band_gap_eV": 0.03, "onset_of_direct_absorption_at_10_per_μm_eV": 4.23, "direct_absorption_at_589_nm_per_μm": 0, "efficiency_of_an_ideal_solar_cell_0.5_μm_thick_by_direct_absorption_percent": 2.4}, "structure": {"cell": {"a": 3.954, "c": 7.868}, "sites": [["Rb", "1a", 0, 0, 0], ["K", "1b", 0, 0, 0.5], ["Na", "2d", "1/3", "2/3", 0.2711], ["O", "2d", "1/3", "2/3", 0.7335]], "relaxed_in": "r²SCAN", "starting_structure": "a calculated one from the Alexandria database"}, "ground_state": {"method": "r²SCAN", "program": "dft", "energy_above_hull_meV_per_atom": 63, "magnetic_order": "none"}, "notes_on_the_results": {"notes": ["Every transition is moved up by 0.76 eV, which makes the least direct gap 3.25 eV, as in HSE06. That is also its band gap.", "The transition across r²SCAN's least direct gap, at Γ, is allowed: its Kane energy 2|p|²/m is 1.97 eV, as a mean over polarisations (0.00 across c and 5.9 along c). Another strong transition lies only 0.05 eV higher, and isn't counted.", "The polarisations' onsets lie close together: their spread, from where one reaches 1 per μm to where all do, is 0.06 eV.", "Up to 10 eV, the mean ε₂, smoothed by 0.1 eV, has peaks of 3.5 at 7.4 eV and 2.1 at 8.8 eV."]}, "run_times": {"this_property": ["HSE06 single point with band energies (6 atoms, 108 k-points, bands at 3 k-points): 9 s on 16 vCPUs (Intel Xeon).", "r²SCAN single point with independent-particle optics (6 atoms, 196 k-points, 46 bands, k·p interpolation between the k-points): 27 s on 4 vCPUs (Intel Xeon).", "r²SCAN single point with independent-particle optics (6 atoms, 196 k-points, 1 k-point for the optics, 10 empty bands): 10 s on 4 vCPUs (Intel Xeon).", "Together these used 4.9 vCPU-minutes."]}}